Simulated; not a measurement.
{"formula": "MgNi4O5(O2)2", "space_group": "P2/c", "property": "surface energy and band edges", "of": {"face": "(0 1 0)", "termination": "2 O, with 2 O at 0.09 Å and Mg at 0.49 Å beneath it as cut"}, "method": {"name": "r²SCAN on a slab, with HSE06 for the band edges that are marked so", "program": "dft", "known_error": "Magnets with a gap are untested, and on ten faces of other crystals ionisation energies were on average 0.8 eV too low in r²SCAN and 0.4 eV off in HSE06, and up to 1.7 and 1.1 too low."}, "notes": ["The slab was started in the crystal's magnetic order, and no other was tried at the face.", "The band edges are the crystal's own, and leave out the face's states in the gap.", "The moments are sizes, for each element's outermost atoms, however deep those lie. Each is within a sphere whose radius is about 0.4 of its atom's shortest bond, so a change in that bond at the face changes the value by that alone.", "The cut breaks 6.2 Mg–O (2.20 Å) bonds per nm², for the two new faces together.", "The slab's atoms weren't shaken in DFT, so any distortion that orders the orbitals at the face may have been missed. In our tests with a U on six faces whose ions have a choice of orbitals, shaking lowered two surface energies, by 12 and 23%.", "The slab is bare and stoichiometric. A learned potential (PET-OMat) chose its cut and starting positions, from which r²SCAN relaxed it, with its middle held. A reconstruction may have been missed.", "The remaining notes are on the crystal's structure and ground state.", "r²SCAN can choose the wrong magnetic order, or give one to a crystal that really has none."], "caution": "Some of these results are doubtful; see the notes after them.", "values": {"surface_energy_J_per_m2": 0.29, "ionisation_energy_eV": 5.8, "electron_affinity_eV": 5.12, "ionisation_energy_hse06_eV": 7.09, "electron_affinity_hse06_eV": 4.88, "gap_at_face_eV": 0.54, "filled_surface_states_above_valence_top_eV": 0.15, "tensile_surface_stress_averaged_over_directions_N_per_m": -0.7, "outer_atoms_move_out_from_slab_middle_A": {"O": 0.05}, "moment_within_spheres_of_topmost_atoms_μB": {"O": 0.35, "Ni": 1.56}, "their_moment_within_spheres_in_the_crystal_μB": {"O": 0.32, "Ni": 1.62}}, "structure": {"cell": {"a": 7.833, "b": 5.264, "c": 11.231, "beta": 132.57}, "sites": [["Mg", "2e", 0, 0.2153, 0.25], ["Ni", "4g", 0.2082, 0.4846, 0.0434], ["Ni", "4g", 0.3573, 0.3901, 0.8438], ["O", "2f", 0.5, 0.5595, 0.25], ["O", "4g", 0.0925, 0.4275, 0.1425], ["O", "4g", 0.215, 0.1382, 0.9831], ["O", "4g", 0.2229, 0.1217, 0.8678], ["O", "4g", 0.3134, 0.3773, 0.4544]], "relaxed_in": "r²SCAN", "starting_structure": "a calculated one from the Alexandria database", "slab": {"atoms": 168, "thickness_A": 15.8, "surface_cell": {"a": 11.23, "b": 11.55, "gamma": 93.1}}}, "ground_state": {"method": "r²SCAN", "program": "dft", "energy_above_hull_meV_per_atom": 272, "magnetic_order": "antiferromagnetic"}, "notes_on_the_results": {"notes": ["In r²SCAN+U (U = 2.4 eV on Ni) the crystal has a gap of 0.31 eV. Here it's relaxed and cut without the U, which our slabs keep only for closed shells, or for magnets with a clear gap. The slab's d or f electrons may still have settled in other orbitals than the crystal's, which isn't checked directly.", "The remaining notes are on the crystal's structure and ground state.", "The crystal's relaxation moved far from the starting structure.", "Without a U, the gap in r²SCAN of a compound with moments on an open d shell can be several times too narrow."]}, "run_times": {"this_property": ["The learned potential PET-OMat, first guess at the structure, which DFT may not use (56 atoms): 11 s on 4 vCPUs (Intel Xeon).", "The learned potential PET-OMat, screening and relaxations of candidate slabs, 4 runs: from 7 s (at most 96 atoms) to 21 min (at most 200 atoms, 12 faces) on 16 vCPUs (AMD EPYC), summing to 32 min.", "r²SCAN relaxation in a fixed cell, 4 runs (4 k-points, spin-polarised, cell with vacuum): from 83 s (112 atoms, 7 steps) to 27 min (168 atoms, 22 steps) on 16 vCPUs (Intel Xeon), summing to 61 min.", "r²SCAN relaxation in a fixed cell (280 atoms, 4 k-points, spin-polarised, cell with vacuum, 13 steps): 28 min on 32 vCPUs (Intel Xeon).", "r²SCAN single point, 6 runs (spin-polarised): from 58 s (56 atoms, 72 k-points) to 16 min (168 atoms, 9 k-points, cell with vacuum) on 16 vCPUs, summing to 40 min.", "r²SCAN single point (56 atoms, 63 k-points, spin-polarised): 97 s on 4 vCPUs (Intel Xeon 6975P-C).", "r²SCAN single point (280 atoms, 9 k-points, spin-polarised, cell with vacuum): 22 min on 32 vCPUs (Intel Xeon).", "r²SCAN single point with band energies, 3 runs (spin-polarised): from 21 s (56 atoms, 12 k-points, bands at 1 k-point) to 14 min (168 atoms, 9 k-points, bands at 14 k-points, cell with vacuum) on 16 vCPUs (Intel Xeon), summing to 15 min.", "r²SCAN single point with band energies (280 atoms, 9 k-points, bands at 14 k-points, spin-polarised, cell with vacuum): 44 min on 32 vCPUs (Intel Xeon).", "HSE06 single point with band energies (56 atoms, 8 k-points, bands at 4 k-points, spin-polarised): 96 s on 32 vCPUs (Intel Xeon).", "HSE06 single point (112 atoms, 4 k-points, spin-polarised, cell with vacuum): 21 min on 16 vCPUs (Intel Xeon).", "Together these used 96 vCPU-hours.", "These runs were for 3 cuts of its faces together."]}}